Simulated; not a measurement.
{"formula": "Mg3MnO2(BO3)2", "space_group": "C2/m", "property": "surface energy and band edges", "of": {"face": "(1 1 -1)", "termination": "O, with O at 0.28 Å and O at 0.39 Å beneath it as cut"}, "method": {"name": "r²SCAN+U (U = 1.7 eV on Mn) on a slab, with HSE06 for the band edges that are marked so", "program": "dft", "known_error": "Magnets with a gap are untested, and on ten faces of other crystals ionisation energies were on average 0.8 eV too low in r²SCAN and 0.4 eV off in HSE06, and up to 1.7 and 1.1 too low. No slab in those tests had a U."}, "notes": ["The slab was started in the crystal's magnetic order, and no other was tried at the face.", "The band edges are the crystal's own, and leave out the face's states in the gap.", "The moments are sizes, for each element's outermost atoms, however deep those lie. Each is within a sphere whose radius is about 0.4 of its atom's shortest bond, so a change in that bond at the face changes the value by that alone.", "The cut breaks 11.8 Mg–O (2.00 to 2.10 Å) and 3.9 Mn–O (1.94 Å) bonds per nm², for the two new faces together.", "With a U, the d or f electrons at a face may have several states, and no other was sought.", "The slab is bare and stoichiometric. A learned potential (PET-OMat) chose its cut and starting positions, from which r²SCAN+U relaxed it, with its middle held. A reconstruction may have been missed.", "The remaining notes are on the crystal's structure and ground state.", "In our tests on oxides, the gap in r²SCAN with a U missed measured ones by 0.5 eV on average, and was about as often too wide as too narrow.", "r²SCAN+U can choose the wrong magnetic order, or give one to a crystal that really has none."], "caution": "The crystal's structure or ground state is in some doubt; see the notes after the results.", "values": {"surface_energy_J_per_m2": 1.03, "ionisation_energy_eV": 6.67, "electron_affinity_eV": 4.92, "ionisation_energy_hse06_eV": 7.42, "electron_affinity_hse06_eV": 4.64, "gap_at_face_eV": 0.93, "filled_surface_states_above_valence_top_eV": 0.57, "empty_surface_states_below_conduction_bottom_eV": 0.25, "tensile_surface_stress_averaged_over_directions_N_per_m": 0.8, "outer_atoms_move_out_from_slab_middle_A": {"O": 0.02}, "moment_within_spheres_of_topmost_atoms_μB": {"Mn": 2.59}, "their_moment_within_spheres_in_the_crystal_μB": {"Mn": 2.78}}, "structure": {"cell": {"a": 16.804, "b": 3.001, "c": 5.189, "beta": 90.85}, "sites": [["Mg", "2a", 0, 0, 0], ["Mg", "4i", 0.1839, 0, 0.3351], ["Mn", "2d", 0, 0.5, 0.5], ["B", "4i", 0.352, 0, 0.1626], ["O", "4i", 0.0567, 0, 0.3537], ["O", "4i", 0.3088, 0, 0.3815], ["O", "4i", 0.3244, 0, 0.92], ["O", "4i", 0.4376, 0, 0.1851]], "relaxed_in": "r²SCAN+U (U = 1.7 eV on Mn)", "starting_structure": "a guess, made by putting other elements into another crystal's structure, and relaxing or resizing it with learned potentials", "slab": {"atoms": 84, "thickness_A": 15.4, "surface_cell": {"a": 5.99, "b": 8.54, "gamma": 95.8}}}, "ground_state": {"method": "r²SCAN+U", "program": "dft", "energy_above_hull_meV_per_atom": 0, "magnetic_order": "ferromagnetic", "kind_of_order_is_decided_in_this_method": false}, "notes_on_the_results": {"notes": ["The remaining notes are on the crystal's structure and ground state.", "The magnetic order is undecided, since the lowest states are too close to rank with confidence.", "The gap depends on the order: in r²SCAN+U and on the same k-points, another state, with opposed spins and no net moment, has a gap that is 0.05 eV wider."]}, "run_times": {"this_property": ["The learned potential PET-OMat, first guess at the structure, which DFT may not use (14 atoms): 10 s on 4 vCPUs (AMD EPYC).", "The learned potential PET-OMat, screening and relaxations of candidate slabs, 4 runs: from 84 s (at most 96 atoms, 1 face) to 4.8 min (at most 96 atoms, 13 faces) on 16 vCPUs, summing to 12 min.", "r²SCAN+U relaxation in a fixed cell, 6 runs (spin-polarised, cell with vacuum): from 13 s (28 atoms, 24 k-points, 4 steps) to 89 s (84 atoms, 12 k-points, 4 steps) on 16 vCPUs (AMD EPYC), summing to 4.4 min.", "r²SCAN+U single point, 10 runs (spin-polarised): from 12 s (14 atoms, 280 k-points) to 2.4 min (84 atoms, 20 k-points, cell with vacuum) on 16 vCPUs (AMD EPYC), summing to 6.9 min.", "r²SCAN+U single point, 3 runs (spin-polarised): from 11 s (14 atoms, 84 k-points) to 21 s (28 atoms, 12 k-points, cell with vacuum) on 4 vCPUs (AMD EPYC), summing to 52 s.", "r²SCAN+U single point with band energies, 3 runs (spin-polarised, cell with vacuum): from 38 s (42 atoms, 28 k-points, bands at 37 k-points) to 3.4 min (84 atoms, 20 k-points, bands at 29 k-points) on 16 vCPUs (AMD EPYC), summing to 6.4 min.", "r²SCAN+U single point with band energies (14 atoms, 64 k-points, bands at 1 k-point, spin-polarised): 12 s on 4 vCPUs (AMD EPYC).", "HSE06 single point with band energies (14 atoms, 64 k-points, bands at 5 k-points, spin-polarised): 32 s on 16 vCPUs (AMD EPYC).", "HSE06 single point, 3 runs (spin-polarised, cell with vacuum): from 54 s (28 atoms, 12 k-points) to 2.6 min (56 atoms, 6 k-points) on 16 vCPUs (AMD EPYC), summing to 6.1 min.", "Together these used 9.7 vCPU-hours.", "These runs were for 3 cuts of its faces together."]}}